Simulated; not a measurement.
{"formula": "C18H20N4NiO6", "space_group": "P-1", "property": "relaxed structure and formation energy", "method": {"name": "r²SCAN+rVV10", "program": "dft", "known_error": "On molecular and organic crystals with hydrogen in our tests, none with a Hubbard U, it put 14 formation energies 0.1 eV per atom below their measured enthalpies, and made volumes 5% too small, on average. Its competing phases and elements may have used one too. Put on one zero, their energies agreed within 0.13 meV per atom in nine of ten, but about one magnetic run in fifty ended in another state."}, "notes": ["The hull is built from a list of measured and predicted phases of these elements, in the same method. Most of those were relaxed by a learned potential and then loosely by DFT, which in a few left the potential's cell as it was.", "In our tests the cohesive energies of 22 transition metals missed by 0.4 eV per atom on average, and a compound carries its elements' errors in proportion.", "The formation energy leaves out zero-point energy, which matters with so much hydrogen, and in our tests those of compounds rich in N–H bonds lay 0.06 to 0.19 eV per atom below their measured enthalpies.", "An organic compound can lie far above the hull and still keep, since its bonds change only over high barriers.", "The groups are judged by their atoms' distances, and leave out bonds to metals.", "A label such as N1 counts that element's sites, in the structure's order.", "The formation energy is relative to N₂ molecules, H₂ molecules, ferromagnetic fcc Ni, graphite and O₂ molecules.", "Our list of phases has no other structure of this formula, so none was compared.", "Without a U, the gap in r²SCAN+rVV10 of a compound with moments on an open d shell can be several times too narrow.", "r²SCAN+rVV10 can choose the wrong magnetic order, or give one to a crystal that really has none."], "caution": "Some of these results are doubtful; see the notes after them.", "structure": {"cell": {"a": 6.825, "b": 8.489, "c": 8.704, "alpha": 100.89, "beta": 112.64, "gamma": 103.88}, "sites": [["N", "2i", 0.1317, 0.9873, 0.2497], ["N", "2i", 0.2637, 0.0652, 0.5393], ["H", "2i", 0.0715, 0.6474, 0.0701], ["H", "2i", 0.1674, 0.4453, 0.2361], ["H", "2i", 0.2752, 0.9765, 0.9022], ["H", "2i", 0.1806, 0.2366, 0.3939], ["H", "2i", 0.3148, 0.8494, 1.0087], ["H", "2i", 0.3166, 0.5347, 0.558], ["H", "2i", 0.3175, 0.1371, 0.6658], ["H", "2i", 0.3006, 0.526, 0.8607], ["H", "2i", 0.3748, 0.8263, 0.7245], ["H", "2i", 0.4843, 0.5354, 0.1735], ["Ni", "1a", 0, 0, 0], ["C", "2i", 0.1362, 0.6854, 0.2113], ["C", "2i", 0.1675, 0.8495, 0.3051], ["C", "2i", 0.1893, 0.5737, 0.3052], ["C", "2i", 0.191, 0.1116, 0.393], ["C", "2i", 0.2514, 0.8978, 0.4887], ["C", "2i", 0.2735, 0.6242, 0.4882], ["C", "2i", 0.3067, 0.7871, 0.5834], ["C", "2i", 0.3778, 0.2769, 0.0151], ["C", "2i", 0.4787, 0.5363, 0.9233], ["O", "2i", 0.1944, 0.8764, 0.9249], ["O", "2i", 0.2463, 0.2339, 0.0804], ["O", "2i", 0.4009, 0.1733, 0.9019]], "relaxed_in": "r²SCAN+rVV10", "before_relaxation": {"source": "a measured one from the Crystallography Open Database", "space_group": "P-1", "cell": {"a": 7.024, "b": 8.598, "c": 8.74, "alpha": 100.25, "beta": 111.98, "gamma": 104.73}, "sites": [["N", "2i", 0.1307, 0.9859, 0.2511], ["N", "2i", 0.2651, 0.0616, 0.5384], ["H", "2i", 0.0709, 0.6523, 0.0935], ["H", "2i", 0.1531, 0.4644, 0.2467], ["H", "2i", 0.1808, 0.9112, 0.8376], ["H", "2i", 0.1896, 0.2153, 0.3946], ["H", "2i", 0.2902, 0.834, 0.9474], ["H", "2i", 0.2949, 0.5462, 0.5451], ["H", "2i", 0.3125, 0.1241, 0.6428], ["H", "2i", 0.3334, 0.523, 0.8623], ["H", "2i", 0.3591, 0.8166, 0.7014], ["H", "2i", 0.4723, 0.5249, 0.1538], ["Ni", "1a", 0, 0, 0], ["C", "2i", 0.1268, 0.6851, 0.2136], ["C", "2i", 0.1632, 0.8479, 0.3068], ["C", "2i", 0.1769, 0.5739, 0.3059], ["C", "2i", 0.1939, 0.1079, 0.3938], ["C", "2i", 0.2481, 0.8951, 0.4879], ["C", "2i", 0.2628, 0.6238, 0.487], ["C", "2i", 0.3009, 0.7839, 0.5812], ["C", "2i", 0.3749, 0.277, 0.0138], ["C", "2i", 0.4865, 0.537, 0.9253], ["O", "2i", 0.1927, 0.8798, 0.9275], ["O", "2i", 0.2428, 0.2328, 0.0762], ["O", "2i", 0.4033, 0.1768, 0.905]]}}, "values": {"formation_energy_eV_per_atom": -0.358, "energy_above_hull_meV_per_atom": 132, "cohesive_energy_eV_per_atom": 4.98, "band_gap_eV": 3.11, "gap_is_direct": false, "least_direct_gap_eV": 3.2, "density_g_per_cm3": 1.73, "volume_Å3_per_atom": 8.76, "magnetic_order": "ferromagnetic", "kind_of_order_is_decided_in_this_method": false, "net_moment_μB_per_formula_unit": 2.0, "covalent_groups_of_non_metals_per_formula_unit": {"C7H6N2": 2, "H2O": 2, "C4H4O4": 1}, "dimensions_of_bonding": 1, "is_polar": false, "nearest_neighbours_Å": {"H–O": 0.98, "N–H": 1.02, "H–C": 1.08, "C–O": 1.25, "N–C": 1.32, "N–Ni": 2.04}, "neighbours": {"N1": "2 C at 1.32 and 1.39 Å (106° apart) and 1 Ni at 2.04 Å", "N2": "1 H at 1.02 Å and 2 C at 1.35 and 1.38 Å (C–N–C 107°)", "H1, H2, H4, H6, H8, H9 and H10": "1 C at 1.08 to 1.10 Å", "H3": "1 O at 0.99 Å, facing 1 O at 1.69 Å (O–H···O 166°)", "H5": "1 O at 0.98 Å, facing 1 O at 1.87 Å (O–H···O 153°)", "H7": "1 N at 1.02 Å, facing 1 O at 1.85 Å (N–H···O 155°)", "Ni": "2 N at 2.04 Å and 4 O (2 at 2.06 and 2 at 2.09 Å) [NiN₂O₄ octahedron, angles 86 to 94°]", "C1, C3, C6 and C7": "1 H at 1.08 Å and 2 C at 1.39 to 1.40 Å (C–C–C 117 to 122°)", "C2 and C5": "1 N at 1.38 to 1.39 Å and 2 C at 1.39 to 1.41 Å", "C4": "1 H at 1.08 Å and 2 N at 1.32 and 1.35 Å (N–C–N 113°)", "C8": "2 O at 1.25 and 1.28 Å (124° apart) and 1 C at 1.51 Å", "C9": "2 H at 1.09 and 1.10 Å (109° apart) and 2 C at 1.51 and 1.53 Å (C–C–C 111°)", "O1": "2 H at 0.98 and 0.99 Å (104° apart) and 1 Ni at 2.09 Å", "O2": "1 C at 1.25 Å and 1 Ni at 2.06 Å (C–O–Ni 127°)", "O3": "1 C at 1.28 Å"}, "lowest_mixture_of_other_formulas": [{"formula": "(NH4)2CO3·H2O", "space_group": "Pnma", "share_of_atoms": 0.347, "formation_energy_eV_per_atom": -0.855, "structure_is_from": "OQMD"}, {"formula": "C", "share_of_atoms": 0.347}, {"formula": "NH3·H2O", "space_group": "Pbca", "share_of_atoms": 0.286, "formation_energy_eV_per_atom": -0.675}, {"formula": "Ni", "share_of_atoms": 0.02}], "energy_above_that_mixture_meV_per_atom": 132}, "measured": ["Measured at 298 K: a = 7.024 Å, b = 8.598 Å, c = 8.740 Å, α = 100.25°, β = 111.98° and γ = 104.73° (Acta Crystallographica E, 2003; COD 2202240). The relaxed volume is 4.9% smaller. In the measured cell, the relaxed fractional coordinates put every atom but H within 0.09 Å of its measured place, and every H within 0.71 Å. A measured place of H is often rough, above all where it was found with X-rays, which hardly see H and put it too near the atom that it is bonded to."], "notes_on_the_results": {"notes": ["DFT reaches this structure both by itself and after a learned potential has taken the relaxation's first steps. No distortion of lower symmetry was looked for, except any that an order of spins or orbitals brings, so the crystal may be unstable against one.", "Another state ties with parallel spins, which are shown by convention.", "The lowest orders that were compared lie within 1 meV per magnetic atom of each other, so in this method the crystal would order only below about 10 K, if at all, unless other pairs of spins couple more strongly.", "The strongest bonds, judged by their lengths, form chains, and the shortest contact between those is H–O at 1.85 Å. Between atoms other than H it is O–O at 2.77 Å.", "The magnetic order is undecided, since the lowest states are too close to rank with confidence.", "The gap depends on the order: in r²SCAN+rVV10 and on the same k-points, another state, with opposed spins and no net moment, has a gap that is 0.14 eV wider.", "The band gap runs from the top of the valence bands at the zone-boundary point k = (−0.5, 0.5, 0.5) in the majority spin to the bottom of the conduction bands at the zone-boundary point k = (0, 0.5, 0) in the other. The least direct gap within one spin lies at the zone-boundary point k = (0.5, −0.5, 0). Here k is in the reciprocal axes of the conventional cell."]}, "run_times": {"relaxation_and_ground_state": ["The learned potential PET-OMat, first guess at the structure, which DFT may not use (49 atoms): 18 s on 4 vCPUs (Intel Xeon).", "r²SCAN+rVV10 single point, 17 runs: from 10 s (49 atoms, 24 k-points, spin-polarised) to 21 s (98 atoms, 18 k-points, spin-polarised, light settings) on 16 vCPUs (AMD EPYC), summing to 4.3 min.", "r²SCAN+rVV10 relaxation, 5 runs (spin-polarised): from 36 s (49 atoms, 18 k-points, 12 steps) to 80 s (98 atoms, 56 k-points, 2 steps) on 16 vCPUs (AMD EPYC), summing to 4.6 min.", "r²SCAN+rVV10 single point with band energies, 3 runs (49 atoms, 112 k-points, spin-polarised): from 37 s (bands at 30 k-points) to 55 s (bands at 108 k-points) on 16 vCPUs (AMD EPYC), summing to 2.4 min.", "Together these used 3.0 vCPU-hours."]}}